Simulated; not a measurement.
{"formula": "SrRuO3", "space_group": "I4/mcm", "property": "magnetocrystalline anisotropy and orbital moments", "method": {"name": "r²SCAN with spin–orbit coupling, by second variation with a local stand-in for r²SCAN's exchange–correlation kernel in the spins' response", "program": "dft", "known_error": "On 20 ferromagnetic metals in our tests, given their measured structures and orders, it had the measured easy direction for 15 and the anisotropy constant within a factor of two for 10, but another order can reverse its sign."}, "notes": ["These values belong to the calculated collinear order, which may well not be the real one, and another order would have others.", "The finest k-mesh has 2,744 points, with 77 empty bands and a smearing of 0.1 eV.", "An element's sites are numbered as they come in the structure.", "The remaining notes are on the crystal's structure and ground state.", "A real form can lie above another if it is made at high pressure or temperature. DFT can also misrank two forms, as r²SCAN puts rutile above anatase, and hcp Co above bcc.", "Without a U, r²SCAN can turn an insulating oxide or halide with moments into a metal.", "r²SCAN can give a metal moments that are too large, or that the real one lacks, and can choose the wrong order."], "caution": "The crystal's structure or ground state is in some doubt; see the notes after the results.", "structure": {"cell": {"a": 5.515, "c": 7.977}, "sites": [["Sr", "4b", 0, 0.5, 0.25], ["Ru", "4c", 0, 0, 0], ["O", "4a", 0, 0, 0.25], ["O", "8h", 0.2054, 0.7054, 0]], "relaxed_in": "r²SCAN", "starting_structure": "a calculated one from the Materials Project"}, "values": {"anisotropy_constant_MJ_per_m3": null}, "ground_state": {"method": "r²SCAN", "program": "dft", "energy_above_hull_meV_per_atom": 6, "magnetic_order": "ferromagnetic"}, "notes_on_the_results": {"notes": ["None of the figures below is given as a value, since it is an oxide or a halide that comes out as a metal, which is often false and then spoils the anisotropy.", "Spin–orbit coupling is added to the collinear state by second variation. In r²SCAN the spin moments within atomic spheres are Ru 1.12, O1 0.17, O2 0.17 μB. The net spin moment gives μ₀M = 0.39 T.", "The easy axis comes out as c. Spins at right angles to it, along a, cost 0.48 meV per magnetic atom more, so K = 1.27 MJ/m³, to within about 0.14 from the k-points and their smearing.", "Orbital moments within atomic spheres, in second variation, with the spins along c and then along a, and positive where parallel to the atom's spin: Ru 0.033 and 0.021; O1 0.003 and 0.006; O2 0.005 and 0.005 μB.", "The remaining notes are on the crystal's structure and ground state.", "The crystal lies 6 meV per atom above another structure of this formula, one from the Materials Project in space group Pnma.", "The Ru ions lie on a symmetry axis and, by a rough count from the net moment, may have their d level partly filled, and no run started from a Jahn–Teller distortion that alternates from ion to ion. So r²SCAN could have missed a gap that needs such a distortion, or an order of the orbitals or charges.", "The ground state leaves out spin–orbit coupling, which is strong on Ru, and can change or remove the moments, and with them the order and any gap."]}, "run_times": {"this_property": ["r²SCAN single point with force-theorem magnetic anisotropy (10 atoms, 7×7×7 k-mesh, spin-polarised): 28 s on 4 vCPUs (AMD EPYC).", "r²SCAN single point with force-theorem magnetic anisotropy (10 atoms, 7×7×7 k-mesh, 14×14×14 k-mesh for the non-self-consistent bands, spin-polarised): 58 s on 16 vCPUs (AMD EPYC).", "pymatgen, Ewald sums of magnetic dipoles: 1 s on 4 vCPUs (AMD EPYC).", "Together these used 17 vCPU-minutes."]}}